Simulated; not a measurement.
{"formula": "Np3O7F", "space_group": "Cmmm", "property": "altermagnetism and spin splitting", "method": {"name": "r²SCAN+U (U = 1 eV on Np)", "program": "dft", "known_error": "Its classing of a given order agreed with a second analysis for all 137 antiferromagnets in our tests, so it is as sure as the calculated order and structure."}, "notes": ["These values belong to the calculated collinear order, which may well not be the real one, and another order would have others.", "The values leave out spin–orbit coupling.", "The remaining notes are on the crystal's structure and ground state.", "The moments on neptunium are the spins alone, without the orbital moment, which opposes the spin and is usually as large or larger. The real moments on neptunium, and their order, may be quite different, or they may vanish.", "With spin–orbit coupling a gap in r²SCAN+U is usually too narrow, so it needn't be nearer the real one than the gap without.", "r²SCAN+U can choose the wrong magnetic order, or give one to a crystal that really has none."], "caution": "The crystal's structure or ground state is in some doubt; see the notes after the results.", "values": {"is_altermagnet": false, "largest_spin_moment_within_a_sphere_μB": 1.85}, "structure": {"cell": {"a": 6.906, "b": 11.877, "c": 4.107}, "sites": [["Np", "2a", 0, 0, 0], ["Np", "4i", 0, 0.3048, 0], ["O", "2d", 0, 0, 0.5], ["O", "4j", 0, 0.3058, 0.5], ["O", "8p", 0.1902, 0.1465, 0], ["F", "2b", 0.5, 0, 0]], "relaxed_in": "r²SCAN+U (U = 1 eV on Np)", "starting_structure": "a calculated one from the Alexandria database"}, "ground_state": {"method": "r²SCAN+U", "program": "dft", "energy_above_hull_meV_per_atom": 58, "magnetic_order": "antiferromagnetic"}, "notes_on_the_results": {"notes": ["In the calculated order, spins are parallel out to 3.69 Å, and opposed in all of the Np1–Np1 pairs at 4.11 Å and in all of the Np2–Np2 pairs at 4.11 Å. An element's sites are numbered as they come in the structure. The real crystal's pattern can be another.", "It isn't an altermagnet, since a translation takes one spin's atoms to the other's, which makes the two spins' bands the same at every k-point. None of the orders that were searched is one.", "The remaining notes are on the crystal's structure and ground state.", "An order of the f orbitals shifts atoms by up to 0.01 Å, which is averaged out in the structure that is given."]}}